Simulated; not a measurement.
{"formula": "CoTaTe2", "space_group": "P3m1", "property": "Seebeck coefficient against doping and temperature", "of": {"carriers": "holes"}, "method": {"name": "Boltzmann equation at a constant relaxation time, on r²SCAN's bands with spin–orbit coupling and without rVV10", "program": "The DFT code and BoltzTraP2 26.3.1", "known_error": "In our tests on 18 doped crystals with gaps under 1 eV in r²SCAN, it missed 76 measured coefficients by 24 μV/K in the median, and nine in ten by under 100."}, "notes": ["BoltzTraP2 interpolated the bands from 489 k-points that symmetry leaves distinct, and misses further points near the edges by about 1 meV.", "Each mass is that of one parabolic band with as many holes and the same conductivity or Seebeck coefficient. Those are of the holes alone, and count the undoped crystal's own among them.", "The values without an axis are for grains of all orientations side by side.", "While one sign of carrier conducts, the coefficient depends on how the relaxation time changes with energy, and not on its length. The second set of values has scattering in proportion to the density of states, which in doped crystals missed measurements by more, nearly always falling short, and sometimes had the wrong sign.", "The highest power factor is sought among the dopings of 10¹⁷ to 10²¹ per cm³ that give the coefficient the carriers' own sign, and leave the Fermi level within 0.5 eV of the gap.", "Doping only moves the Fermi level in the static crystal's bands, which is crude at 10²¹ per cm³. Phonon drag and polarons are left out, and whether the crystal can be so doped or so heated isn't calculated.", "The remaining notes are on the crystal's structure and ground state.", "Without spin–orbit coupling, a narrow gap in r²SCAN+rVV10 of a compound of Sb, Te, Hg or Tl can be too wide as well as too narrow.", "With spin–orbit coupling a gap in r²SCAN+rVV10 is usually too narrow, so it needn't be nearer the real one than the gap without."], "caution": "Some of these results are doubtful; see the notes after them.", "values": {"net_doping_per_cm3": [1e+18, 1e+19, 1e+20, 1e+21], "seebeck_coefficient_microvolt_per_K": {"300 K": [541, 346, 169, 43], "600 K": [51, 301, 249, 86], "900 K": [26, 66, 233, 124]}, "seebeck_coefficient_with_scattering_by_density_of_states_microvolt_per_K": {"300 K": [496, 299, 117, 14], "600 K": [255, 325, 191, 37], "900 K": [192, 206, 212, 65]}, "seebeck_coefficient_by_axis_microvolt_per_K": {"a": {"300 K": [570, 376, 198, 47], "600 K": [3, 296, 271, 94], "900 K": [3, 46, 242, 135]}, "c": {"300 K": [512, 315, 130, 28], "600 K": [170, 312, 205, 54], "900 K": [101, 129, 209, 77]}}, "conductivity_over_relaxation_time_1e18_per_ohm_m_s": {"300 K": [0.024, 0.24, 2.5, 24], "600 K": [0.22, 0.33, 2.5, 22], "900 K": [1.5, 1.5, 2.8, 20]}, "conductivity_over_relaxation_time_by_axis_1e18_per_ohm_m_s": {"a": {"300 K": [0.019, 0.19, 2.2, 29], "600 K": [0.23, 0.33, 2.5, 27], "900 K": [1.7, 1.7, 3.1, 25]}, "c": {"300 K": [0.036, 0.36, 3.1, 16], "600 K": [0.19, 0.33, 2.4, 14], "900 K": [1.0, 1.1, 2.2, 12]}}, "undoped_seebeck_coefficient_microvolt_per_K": {"300 K": -108, "600 K": 2, "900 K": 21}, "undoped_seebeck_coefficient_with_scattering_by_density_of_states_microvolt_per_K": {"300 K": 175, "600 K": 229, "900 K": 191}, "undoped_seebeck_coefficient_by_axis_microvolt_per_K": {"a": {"300 K": -277, "600 K": -50, "900 K": -2}, "c": {"300 K": 209, "600 K": 133, "900 K": 98}}, "undoped_conductivity_over_relaxation_time_1e18_per_ohm_m_s": {"300 K": 0.0015, "600 K": 0.21, "900 K": 1.5}, "undoped_conductivity_over_relaxation_time_by_axis_1e18_per_ohm_m_s": {"a": {"300 K": 0.0015, "600 K": 0.23, "900 K": 1.7}, "c": {"300 K": 0.0015, "600 K": 0.18, "900 K": 1.0}}, "undoped_carriers_of_each_sign_per_cm3": {"300 K": 2.7e+16, "600 K": 4.7e+18, "900 K": 3.6e+19}, "fermi_level_below_the_valence_band_top_eV": {"300 K": [-0.1, -0.04, 0.04, 0.22], "600 K": [-0.17, -0.13, 0.0, 0.2], "900 K": [-0.15, -0.14, -0.06, 0.18]}, "conductivity_mass_in_electron_masses": {"300 K": [1.2, 1.2, 1.1, 1.2], "600 K": [1.1, 1.1, 1.1, 1.3], "900 K": [1.2, 1.2, 1.2, 1.4]}, "seebeck_mass_in_electron_masses": {"300 K": [1.5, 1.5, 1.6, 1.4], "600 K": [1.6, 1.6, 1.6, 1.5], "900 K": [1.6, 1.6, 1.6, 1.6]}, "highest_power_factor_over_relaxation_time_1e10_W_per_m_K2_s": {"300 K": 8.6, "600 K": 21, "900 K": 32}, "doping_at_that_power_factor_per_cm3": {"300 K": 3e+20, "600 K": 4e+20, "900 K": 7e+20}, "seebeck_coefficient_at_that_power_factor_microvolt_per_K": {"300 K": 110, "600 K": 151, "900 K": 151}, "gap_of_these_bands_eV": 0.4}, "structure": {"cell": {"a": 3.975, "c": 6.916}, "sites": [["Co", "1a", 0, 0, 0], ["Ta", "1b", "1/3", "2/3", 0.1212], ["Te", "1a", 0, 0, 0.364], ["Te", "1c", "2/3", "1/3", 0.831]], "relaxed_in": "r²SCAN+rVV10", "starting_structure": "a calculated one from the Alexandria database"}, "ground_state": {"method": "r²SCAN+rVV10", "program": "dft", "energy_above_hull_meV_per_atom": 0, "magnetic_order": "none"}, "notes_on_the_results": {"notes": ["The undoped crystal's own electrons and holes change the coefficient by 10 μV/K or more up to 10¹⁹ per cm³ at 600 K and up to 10²⁰ at 900 K, and the second set's often at heavier doping and lower temperature too. Those values hang on the gap, and on giving electrons and holes the same relaxation time. r²SCAN usually makes a gap too narrow. HSE06 gives these bands a gap of 0.70 eV.", "The bands have a gap of 0.40 eV, against a gap of 0.53 eV without spin–orbit coupling.", "Within 0.3 eV of their top, the valence bands have maxima at a point near k = (0.04, 0.04, 0) (one valley, in one spin–orbit branch) and at Γ (one valley, 0.06 eV lower). Here k is in the reciprocal axes of the conventional cell. Valleys with a barrier of under 15 meV between them count as one. Where the coupling parts the spins, a valley that is named for a point may lie beside it.", "The undoped values hang on the gap, and the coefficient above all on the assumption that electrons and holes have the same relaxation time. At 300 K the two sets disagree even in its sign, so the bands alone don't settle it. At 300 K they hold only for a perfect crystal, since a real one's defects can outnumber so few carriers."]}, "run_times": {"this_property": ["r²SCAN single point, 2 runs (4 atoms): 5 s (144 k-points) and 8 s (450 k-points) on 4 vCPUs (AMD EPYC).", "r²SCAN single point with band energies, 3 runs (4 atoms, 288 k-points): from 7 s (bands at 12 k-points) to 14 s (bands at 162 k-points) on 4 vCPUs (AMD EPYC), summing to 31 s.", "r²SCAN+SOC single point with band energies, 2 runs (4 atoms, 243 k-points): 24 s (bands at 3 k-points) and 43 s (bands at 54 k-points) on 4 vCPUs (Intel Xeon).", "r²SCAN+SOC single point with band energies, 2 runs (4 atoms, 243 k-points): 19 s (bands at 252 k-points) and 33 s (bands at 220 k-points) on 16 vCPUs (Intel Xeon).", "BoltzTraP2, band interpolation and Boltzmann transport (4 atoms, 16 bands, 489 irreducible k-points): 21 s on 4 vCPUs (AMD EPYC).", "BoltzTraP2, band interpolation and search for valleys (4 atoms, 16 bands, 489 irreducible k-points): 17 s on 4 vCPUs (AMD EPYC).", "Together these used 24 vCPU-minutes."]}}